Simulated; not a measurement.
{"formula": "Ba3Cu2O5", "space_group": "Immm", "property": "electric field gradients and quadrupole couplings", "method": {"name": "r²SCAN", "program": "dft", "known_error": "In our tests on 74 crystals, none a known magnet or with a U, 83 quadrupole couplings lay typically 10% from the measured ones, but small ones can be far off, and in four salts with nearly degenerate d orbitals Fe's Mössbauer splittings were mostly 1.6 to 3 times too large."}, "notes": ["The gradients are for atoms at rest. Vzz is the tensor's principal value of largest size. A coupling is the size of eQVzz/h, for the isotope's tabulated quadrupole moment Q (Stone, IAEA, INDC(NDS)-0833, 2021). A site's number counts its element's sites in the structure's order.", "The gradients are those of the magnetic state, whose order, uneven filling of the orbitals or slight distortion can give a site a gradient or an asymmetry that the structure's symmetry forbids. Where it makes a site's atoms differ, the largest is given. An NQR line leaves out the hyperfine field of that order, which would split it.", "The remaining notes are on the crystal's structure and ground state.", "r²SCAN can choose the wrong magnetic order, or give one to a crystal that really has none."], "caution": "The crystal's structure or ground state is in some doubt; see the notes after the results.", "values": {"sites": {"Ba1": {"Vzz_1e21_V_per_m2": -19.4, "asymmetry": 0.03, "isotope": "137Ba", "quadrupole_coupling_size_MHz": 111, "highest_NQR_line_MHz": 55.3}, "Ba2": {"Vzz_1e21_V_per_m2": -8.18, "asymmetry": 0.28, "isotope": "137Ba", "quadrupole_coupling_size_MHz": 46.7, "highest_NQR_line_MHz": 23.6}, "Cu": {"Vzz_1e21_V_per_m2": -2.02, "asymmetry": 0.44, "Vzz_axis": "along c (towards a neighbouring O)", "isotope": "63Cu", "quadrupole_coupling_size_MHz": 10.7, "highest_NQR_line_MHz": 5.53}, "O1": {"Vzz_1e21_V_per_m2": 12.6, "asymmetry": 0.55, "isotope": "17O", "quadrupole_coupling_size_MHz": 7.83, "highest_NQR_line_MHz": 2.23}, "O2": {"Vzz_1e21_V_per_m2": 8.05, "asymmetry": 0.44, "isotope": "17O", "quadrupole_coupling_size_MHz": 4.98, "highest_NQR_line_MHz": 1.44}, "O3": {"Vzz_1e21_V_per_m2": 13.3, "asymmetry": 0.45, "isotope": "17O", "quadrupole_coupling_size_MHz": 8.24, "highest_NQR_line_MHz": 2.38}}}, "structure": {"cell": {"a": 3.806, "b": 4.063, "c": 21.002}, "sites": [["Ba", "2a", 0, 0, 0], ["Ba", "4i", 0, 0, 0.1845], ["Cu", "4i", 0, 0, 0.4065], ["O", "2c", 0.5, 0.5, 0], ["O", "4i", 0, 0, 0.3147], ["O", "4j", 0.5, 0, 0.095]], "relaxed_in": "r²SCAN", "starting_structure": "a calculated one, made by putting other elements into a structure from the Materials Project or the Crystallography Open Database and relaxing it with the learned potential PET-OMat"}, "ground_state": {"method": "r²SCAN", "program": "dft", "energy_above_hull_meV_per_atom": 26, "magnetic_order": "antiferromagnetic"}, "notes_on_the_results": {"notes": ["By Löwdin's projections, Cu's d orbitals hold 9.37 electrons, and dxy + dx²−y² − (dxz + dyz)/2 − dz² is +0.24, with z along the axis of Vzz. These counts move charge from anions to cations, so they compare only between sites with like neighbours, and to about 0.03 electron. A positive imbalance makes Vzz more positive, but uneven p orbitals, which aren't counted, often outweigh it.", "The remaining notes are on the crystal's structure and ground state.", "Without a U, the gap in r²SCAN of a compound with moments on an open d shell can be several times too narrow."]}, "run_times": {"this_property": ["r²SCAN single point with electric field gradients (20 atoms, 135 k-points, spin-polarised): 40 s on 16 vCPUs (AMD EPYC).", "r²SCAN single point (20 atoms, 135 k-points, spin-polarised): 45 s on 16 vCPUs (AMD EPYC).", "Together these used 23 vCPU-minutes."]}}